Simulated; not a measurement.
{"formula": "ZrTi5Ga3", "space_group": "P6_3/mcm", "property": "altermagnetism and spin splitting", "method": {"name": "r²SCAN", "program": "dft", "known_error": "Its classing of a given order agreed with a second analysis for all 137 antiferromagnets in our tests, and r²SCAN overstated the largest splitting by 40% in the one metal that we set against photoemission (Yang et al., arXiv:2405.12575)."}, "notes": ["The remaining notes are on the crystal's structure and ground state.", "r²SCAN can give a metal moments that are too large, or that the real one lacks, and can choose the wrong order."], "structure": {"cell": {"a": 7.901, "c": 5.584}, "sites": [["Zr", "2b", 0, 0, 0], ["Ti", "4d", "1/3", "2/3", 0], ["Ti", "6g", 0.3399, 0, 0.25], ["Ga", "6g", 0.6659, 0, 0.25]], "relaxed_in": "r²SCAN", "starting_structure": "a calculated one from the Alexandria database"}, "values": {"is_altermagnet": true, "largest_spin_moment_within_a_sphere_μB": 0.95, "wave_type": "g", "mean_splitting_in_the_top_1_eV_of_filled_states_eV": 0.02, "mean_splitting_in_the_bottom_1_eV_of_empty_states_eV": 0.023, "largest_splitting_in_those_filled_states_eV": 0.139, "largest_spin_polarisation_of_a_current_percent": 0, "is_clearly_below_other_sorts_of_order": false, "best_other_order_less_best_altermagnet_meV_per_magnetic_atom": 0.3}, "ground_state": {"method": "r²SCAN", "program": "dft", "energy_above_hull_meV_per_atom": 36, "magnetic_order": "antiferromagnetic"}, "notes_on_the_results": {"notes": ["In the calculated order, spins are opposed in all of the Ti1–Ti1 pairs at 2.79 Å. An element's sites are numbered as they come in the structure. The real crystal's pattern can be another.", "It is an altermagnet, of g-wave type. No translation or inversion takes one spin's atoms to the other's, but a sixfold screw rotation does. So the two spins' bands are split, with a sign that changes across four surfaces through Γ. Of the orders that were searched, the best that isn't an altermagnet lies within 4 meV per magnetic atom of it, which is too close to rank. An order that alternates from cell to cell is no altermagnet. For each of the 3 distinct ways to double the cell, the one that is most like this order was also run, with no atom moved from this order's own relaxed structure. The lowest of those, which alternates across the (100) planes, lies within 4 meV per magnetic atom of it, which is too close to rank. The energy that is given for the best other order counts the lowest of the doubled cells too.", "The splittings leave out spin–orbit coupling, and are between each band and the same band of the other spin at its k-point. A mean splitting is over a mesh of 251 k-points that is skewed to keep off the planes where symmetry allows no splitting. The largest splitting found in the top 1 eV of the filled states is 0.14 eV, between −0.75 and −0.61 eV from the Fermi level, at a point near k = (0.25, 0.24, 0.08). Bands are paired in order of energy, which understates a splitting where they cross. By its symmetry, a current is unpolarised in every direction. Here k is in the reciprocal axes of the conventional cell."]}, "run_times": {"this_property": ["r²SCAN single point with band energies (18 atoms, 480 k-points, bands at 125 k-points, spin-polarised): 78 s on 16 vCPUs (AMD EPYC).", "r²SCAN single point, 5 runs (spin-polarised): from 75 s (18 atoms, 288 k-points) to 3.0 min (36 atoms, 144 k-points) on 16 vCPUs, summing to 11 min.", "Together these used 3.2 vCPU-hours."]}}